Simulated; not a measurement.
{"formula": "Fe5B2P", "space_group": "I4/mcm", "property": "phonon-limited electrical resistivity", "method": {"name": "Harmonic phonons and their coupling to each spin's electrons by linear response in PBEsol, without spin–orbit coupling, and then the Boltzmann equation with the spins held in the ground state's order, whose result our own script scales to the converged plasma energies", "program": "dft", "known_error": "It leaves out magnons and disorder of the spins, and in our tests it gave 0.24 to 0.79 times the measured resistivities of seven magnets that are ordered at 300 K, and Fe's current a polarisation of 21%, against 77% measured in a film (arXiv:2412.20531)."}, "notes": ["The mesh of phonons stands for a supercell 15 Å wide.", "The current is shared between the spins by Ziman's formula, as if only phonons scattered, and no collision flipped a spin.", "Magnons and disorder of the spins are left out. They add to the resistivity and mix the two spins' currents, the more so the nearer the ordering temperature is, which isn't calculated here.", "A magnet's phonons are interpolated plainly, with no correction from the mesh for the Fermi surface, which can put λ a fifth or more off.", "These numbers are for spins that are held in order, which can itself make directions differ. If the real crystal orders only below 300 K, or not at all, then at 300 K its current isn't polarised, and any disordered moments may scatter more than the phonons do.", "It's in PBEsol since we don't run r²SCAN's linear response on magnets.", "The remaining notes are on the crystal's structure and ground state.", "r²SCAN can give a metal moments that are too large, or that the real one lacks, and can choose the wrong order."], "caution": "Some of these results are doubtful; see the notes after them.", "values": {"resistivity_300K_microohm_cm": 60, "resistivity_by_axis_300K_microohm_cm": {"a": 51, "c": 95}, "current_weighted_mean_free_path_300K_nm": 2.9, "currents_spin_polarisation_towards_the_majority_percent": 23, "carriers_by_spin": {"majority": {"plasma_energy_eV": 2.0, "states_at_fermi_level_per_eV_per_atom": 0.25, "electron_phonon_coupling_lambda": 0.33, "transport_electron_phonon_coupling": 0.34}, "minority": {"plasma_energy_eV": 2.4, "states_at_fermi_level_per_eV_per_atom": 0.6, "electron_phonon_coupling_lambda": 0.84, "transport_electron_phonon_coupling": 0.84}}}, "structure": {"cell": {"a": 5.491, "c": 10.279}, "sites": [["Fe", "4c", 0, 0, 0], ["Fe", "16l", 0.1705, 0.6705, 0.1389], ["B", "8h", 0.3837, 0.8837, 0], ["P", "4a", 0, 0, 0.25]], "relaxed_in": "r²SCAN", "starting_structure": "a measured one from the Crystallography Open Database"}, "measured": ["The measured Curie temperature is 640 K, from magnetisation against temperature, on a polycrystal (McGuire and Parker, arXiv:1509.02544, 2015)."], "ground_state": {"method": "r²SCAN", "program": "dft", "energy_above_hull_meV_per_atom": 0, "magnetic_order": "ferromagnetic"}, "notes_on_the_results": {"notes": ["The values aren't for the structure given, but for the one to which it relaxes again in PBEsol, where its volume is 5.7% smaller. The moments within its atoms' spheres are 34% below the ground state's, and its net moment is 7.41 μB per formula unit, against the ground state's 11.11.", "The resistivity that is given without an axis is the inverse of the conductivity's mean over directions, any mean free path is a mean too, and each plasma energy a root mean square. The mean free path is so short that a real crystal's resistivity would begin to saturate.", "Any mean free path isn't scaled to the converged plasma energies, and its convergence wasn't checked. With an eighth of the points on the mesh for the Fermi surface, the resistivity differs by up to 12%. For any spin that carries much of the current, the full mesh's density of states is within 3% of the converged one. The phonons' own mesh wasn't refined. At q = (0.5, 0, 0.5) in the reciprocal axes of the cell that is given, where a distortion would double the primitive cell, the phonons are merely interpolated, so an instability there could be missed."]}, "run_times": {"this_property": ["PBEsol single point, 2 runs (16 atoms, spin-polarised): 7 s (75 k-points) and 30 s (600 k-points) on 4 vCPUs (Intel Xeon).", "PBEsol relaxation (16 atoms, 245 k-points, spin-polarised, 7 steps): 8 s on 16 vCPUs (AMD EPYC).", "PBEsol DFPT electron–phonon coupling with its ground state and Boltzmann resistivity (16 atoms, 128 k-points, 16-point q-mesh, 3,456-point fine k- and q-mesh, spin-polarised): 1.8 h on 60 vCPUs (Intel Xeon).", "Together these used 107 vCPU-hours."]}}